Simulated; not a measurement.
{"formula": "CdP2O6", "space_group": "C2/c", "property": "electric field gradients and quadrupole couplings", "method": {"name": "r²SCAN", "program": "dft", "known_error": "In our tests on 74 crystals, 83 quadrupole couplings of various elements lay typically 10% from the measured ones, and within 25% four times in five, though small ones can be far off."}, "notes": ["The gradients are for atoms at rest. Vzz is the tensor's principal value of largest size. A coupling is the size of eQVzz/h, for the isotope's tabulated quadrupole moment Q (Stone, IAEA, INDC(NDS)-0833, 2021). A site's number counts its element's sites in the structure's order.", "The remaining notes are on the crystal's structure and ground state.", "A real form can lie above another if it is made at high pressure or temperature. DFT can also misrank two forms, as r²SCAN puts rutile above anatase, and hcp Co above bcc.", "The gap in r²SCAN is typically 20 to 30% too narrow, by our tests."], "caution": "Some of these results are doubtful; see the notes after them.", "values": {"sites": {"Cd1": {"Vzz_1e21_V_per_m2": -4.01, "asymmetry": 0.89}, "Cd2": {"Vzz_1e21_V_per_m2": 2.89, "asymmetry": 0.19}, "P1": {"Vzz_1e21_V_per_m2": -7.24, "asymmetry": 0.58}, "P2": {"Vzz_1e21_V_per_m2": -7.02, "asymmetry": 0.7}, "O1": {"Vzz_1e21_V_per_m2": 8.78, "asymmetry": 0.47, "Vzz_axis": "towards a neighbouring P", "isotope": "17O", "quadrupole_coupling_size_MHz": 5.43, "highest_NQR_line_MHz": 1.57}, "O2": {"Vzz_1e21_V_per_m2": 9.47, "asymmetry": 0.23, "Vzz_axis": "towards a neighbouring P", "isotope": "17O", "quadrupole_coupling_size_MHz": 5.86, "highest_NQR_line_MHz": 1.74}, "O3": {"Vzz_1e21_V_per_m2": 13.9, "asymmetry": 0.35, "Vzz_axis": "at 22° to its shortest bond (to P)", "isotope": "17O", "quadrupole_coupling_size_MHz": 8.6, "highest_NQR_line_MHz": 2.52}, "O4": {"Vzz_1e21_V_per_m2": 14.2, "asymmetry": 0.19, "Vzz_axis": "at 20° to its shortest bond (to P)", "isotope": "17O", "quadrupole_coupling_size_MHz": 8.82, "highest_NQR_line_MHz": 2.63}, "O5": {"Vzz_1e21_V_per_m2": 9.28, "asymmetry": 0.53, "Vzz_axis": "towards a neighbouring P", "isotope": "17O", "quadrupole_coupling_size_MHz": 5.74, "highest_NQR_line_MHz": 1.64}, "O6": {"Vzz_1e21_V_per_m2": 9.7, "asymmetry": 0.08, "Vzz_axis": "towards a neighbouring P", "isotope": "17O", "quadrupole_coupling_size_MHz": 6.01, "highest_NQR_line_MHz": 1.8}}}, "structure": {"cell": {"a": 12.498, "b": 8.648, "c": 10.473, "beta": 119.87}, "sites": [["Cd", "4c", 0.25, 0.25, 0], ["Cd", "4e", 0, 0.5356, 0.25], ["P", "8f", 0.0074, 0.2304, 0.4778], ["P", "8f", 0.1892, 0, 0.6899], ["O", "8f", 0.0415, 0.2584, 0.9184], ["O", "8f", 0.0489, 0.3633, 0.4257], ["O", "8f", 0.0931, 0.1361, 0.163], ["O", "8f", 0.1175, 0.1077, 0.5483], ["O", "8f", 0.2064, 0.4308, 0.8239], ["O", "8f", 0.219, 0.079, 0.8277]], "relaxed_in": "r²SCAN", "starting_structure": "a measured one from the Crystallography Open Database"}, "ground_state": {"method": "r²SCAN", "program": "dft", "energy_above_hull_meV_per_atom": 7, "magnetic_order": "none"}, "notes_on_the_results": {"notes": ["By Löwdin's projections, O3's p orbital along the axis of Vzz holds 1.47 electrons, and the two across it 1.81 each on average; O4's p orbital along the axis of Vzz holds 1.48 electrons, and the two across it 1.82 each on average; O6's p orbital along the axis of Vzz holds 1.59 electrons, and the two across it 1.79 each on average. These counts move charge from anions to cations, so they compare only between sites with like neighbours, and to about 0.03 electron. In our tests such counts followed large changes of a gradient, but not always those of about 10%.", "Where the asymmetry is near 1, Vzz's sign and axis say little.", "The remaining notes are on the crystal's structure and ground state.", "The crystal lies 7 meV per atom above another structure of this formula, one from the Materials Project in space group Pbca."]}, "run_times": {"this_property": ["r²SCAN single point with electric field gradients (36 atoms, 84 k-points): 17 s on 16 vCPUs (AMD EPYC).", "r²SCAN single point (36 atoms, 84 k-points): 24 s on 16 vCPUs (AMD EPYC).", "Together these used 11 vCPU-minutes."]}}